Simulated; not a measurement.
{"formula": "Eu2H3Cl", "space_group": "P-3m1", "property": "electronic permittivity and Born charges", "method": {"name": "HSE06 perturbation theory, with the ions held, on the structure from r²SCAN, in its magnetic order", "program": "dft", "known_error": "In our tests of HSE06 on 15 magnetic insulators, beside four in which it gave no value or didn't finish, the electronic permittivity was typically 6% from the measured one, and no crystal's mean error was much over 10%, except in two compounds of Eu, whose values were 20 and 51% too high."}, "notes": ["The indices and the reflectance, at normal incidence, hold well below the gap and above the vibrations, and the polarisability is by Clausius and Mossotti's relation. A single permittivity is a mean over directions, and the single index and the reflectance follow from the mean electronic permittivity. The principal indices are listed lowest first, and the birefringence is their spread.", "Tensors have x along a and y in the plane of a and b, and a Born tensor is that of the atom at its site's listed position, with a row for each direction of the field. An element's sites are numbered in the structure's order.", "The structure's stability wasn't tested in HSE06.", "The remaining notes are on the crystal's structure and ground state.", "r²SCAN can make the volume of a compound of divalent Eu 5% too small.", "r²SCAN puts europium's filled 4f states too high, so the real gap may be much wider than r²SCAN's.", "r²SCAN can choose the wrong magnetic order, or give one to a crystal that really has none."], "caution": "Some of these results are doubtful; see the notes after them.", "structure": {"cell": {"a": 4.021, "c": 6.755}, "sites": [["Eu", "2d", "1/3", "2/3", 0.2007], ["H", "1a", 0, 0, 0], ["H", "2d", "1/3", "2/3", 0.8457], ["Cl", "1b", 0, 0, 0.5]], "relaxed_in": "r²SCAN", "starting_structure": "a calculated one from the Materials Project"}, "values": {"electronic_permittivity": 4.92, "refractive_index": 2.22, "principal_refractive_indices": [2.076, 2.287, 2.287], "birefringence": 0.211, "reflectance_below_the_gap": 0.143, "electronic_polarisability_Å3_per_formula_unit": 12.8, "electronic_permittivity_tensor": [[5.23, 0, 0], [0, 5.23, 0], [0, 0, 4.31]], "born_charges_e": [{"site": "Eu", "mean": 2.22, "tensor": [[2.36, 0, 0], [0, 2.36, 0], [0, 0, 1.95]]}, {"site": "H1", "mean": -1.15, "tensor": [[-1.34, 0, 0], [0, -1.34, 0], [0, 0, -0.77]]}, {"site": "H2", "mean": -0.98, "tensor": [[-1.07, 0, 0], [0, -1.07, 0], [0, 0, -0.79]]}, {"site": "Cl", "mean": -1.34, "tensor": [[-1.24, 0, 0], [0, -1.24, 0], [0, 0, -1.54]]}]}, "ground_state": {"method": "r²SCAN", "program": "dft", "energy_above_hull_meV_per_atom": 10, "magnetic_order": "ferromagnetic", "kind_of_order_is_decided_in_this_method": false}, "notes_on_the_results": {"notes": ["Where the gap without exact exchange is narrow or closed, as it is here, HSE06's electronic permittivity can be far off.", "The remaining notes are on the crystal's structure and ground state.", "The magnetic order is undecided, since the lowest states are too close to rank with confidence.", "The gap depends on the order: in r²SCAN and on the same k-points, another state, with opposed spins and no net moment, has a gap that is 0.19 eV wider."]}, "run_times": {"this_property": ["HSE06 single point (6 atoms, 144 k-points, spin-polarised): 10 s on 16 vCPUs (AMD EPYC).", "HSE06 DFPT permittivity and Born charges with their ground state (6 atoms, 144 k-points, 1,176-point k-mesh for the field's response in a reduced basis, 18-point k-mesh for the exact exchange in that response, spin-polarised): 9.0 min on 32 vCPUs (Intel Xeon).", "Together these used 4.8 vCPU-hours."]}}